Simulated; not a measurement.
{"formula": "Ba2RhNpS6", "space_group": "C2/m", "property": "band gap", "method": {"name": "HSE06, without phonons or spin–orbit coupling", "program": "dft", "known_error": "We have no test on such magnets, and in our tests on four magnetic dioxides of actinides HSE06 missed the measured gap by 0.3 eV on average."}, "notes": ["The least direct gap is taken within one spin.", "HSE06's band edges were sought on its k-mesh, at points where the ground state's bands lie at or near their edges, and where its own levels pointed to a narrower gap. So a place that symmetry doesn't fix is usually taken from those bands, and is only rough.", "Spin–orbit coupling, which is left out, splits a partly filled f shell, and may change this gap markedly.", "Coordinates of k are in the reciprocal axes of the conventional cell.", "The remaining notes are on the crystal's structure and ground state.", "A partly filled 5f shell has several states in r²SCAN, and a calculation can end in one that is up to 0.1 eV per atom above the lowest, with another gap and another ranking of the magnetic orders. An order of the 5f electrons can distort a crystal far more here than it really does: in our tests it strained a cubic one by 3.5%.", "The ground state's moments on neptunium are the spins alone, without the orbital moments that spin–orbit coupling brings. The real moments on neptunium, and their order, may be quite different, or they may vanish.", "r²SCAN puts the filled 5f levels of neptunium too high and the empty ones too low, so the real gap may be much wider than r²SCAN's.", "r²SCAN can choose the wrong magnetic order, or give one to a crystal that really has none."], "values": {"band_gap_eV": 0.99, "gap_type": "indirect", "valence_top_at": "Γ", "conduction_bottom_at": "near k = (0.59, 0, 0.19)", "least_direct_gap_eV": 1.09, "least_direct_gap_at": "near k = (0.59, 0, 0.19)", "band_gap_with_spin_orbit_eV": null}, "structure": {"cell": {"a": 11.977, "b": 6.905, "c": 12.326, "beta": 106.52}, "sites": [["Ba", "4i", 0.1204, 0, 0.3899], ["Ba", "4i", 0.3089, 0, 0.8755], ["Rh", "2a", 0, 0, 0], ["Rh", "2d", 0, 0.5, 0.5], ["Np", "4i", 0.3949, 0, 0.2371], ["S", "4i", 0.1736, 0, 0.152], ["S", "4i", 0.3913, 0, 0.6377], ["S", "8j", 0.0774, 0.241, 0.9032], ["S", "8j", 0.1264, 0.2546, 0.6092]], "relaxed_in": "r²SCAN", "starting_structure": "a calculated one from the Alexandria database"}, "ground_state": {"method": "r²SCAN", "program": "dft", "energy_above_hull_meV_per_atom": 67, "band_gap_eV": 0.45, "band_gap_with_spin_orbit_eV": 0.43, "magnetic_order": "ferromagnetic", "kind_of_order_is_decided_in_this_method": false}, "notes_on_the_results": {"notes": ["Both edges belong to the majority spin.", "HSE06 with spin–orbit coupling isn't set up here for magnets. The change that the coupling makes in r²SCAN would leave a gap of 0.97 eV, but what it does to this partly filled shell there needn't hold in HSE06.", "The remaining notes are on the crystal's structure and ground state.", "The crystal's relaxation began in space group R-3m with 20 atoms in the primitive cell, and didn't keep that symmetry."]}, "run_times": {"this_property": ["HSE06 single point with band energies, 2 runs (20 atoms, 18 k-points, bands at 9 k-points, spin-polarised): 8.8 to 16 min each on 16 vCPUs.", "PBEsol+U single point, 2 runs (20 atoms, 9 k-points, spin-polarised): 21 s to 3.5 min each on 4 vCPUs (Intel Xeon).", "PBEsol+U search for the lowest filling of the orbitals (20 atoms, 9 k-points, spin-polarised, light settings): 6.4 min on 4 vCPUs (Intel Xeon).", "Together these used 7.2 vCPU-hours."]}}